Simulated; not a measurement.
{"fragment": "I2", "formula": "I2", "face": "W(110)", "about": "Part of a network of reactions for the thermal atomic layer deposition of W on itself. The slab was cut from the crystal at rev-vdW-DF2's lattice (a = 3.172 Å), and is 6.7 Å thick, with its lowest 50% of atoms held. In rev-vdW-DF2's tests of this slab with Cl, CO and an adatom, a finer k-mesh than the energies' moved an energy of adsorption by up to 0.04 eV (2.1%), a wider cell (where the site was the same) by 0.010 eV (0.5%), and more held layers by 0.02 eV (0.8%), where the percentages are of those energies' mean size.", "method": "Plane-wave PAW DFT. rev-vdW-DF2 made the structures and vibrations, from starts that learned potentials proposed, and r²SCAN+rVV10, optB88-vdW and RPBE are single points on those structures. optB88-vdW is close kin to rev-vdW-DF2, so their agreement shows little, and RPBE has no dispersion, so it binds large fragments too weakly. A star marks what is adsorbed. Each fragment is alone in its cell on a clean face, where a film that grows is crowded and rough. Energies are electronic, with no zero-point energy unless they say so. The slab is W64, with its lowest 32 atoms held, in a cell of 1.14 nm² by 25 Å, with a dipole correction. Its k-mesh is 3×3 for structures and 3×3 for energies, which are extrapolated from a Gaussian smearing of 0.2 eV. Each energy had a search for lower electronic states. rev-vdW-DF2's also tested for a magnet, and the other methods have spin only where it found one. Free molecules and solids were relaxed in rev-vdW-DF2 too, in cells and meshes of their own, and each method has one cutoff for them and the slab. Atoms count as bonded within 1.22 times the sum of their covalent radii plus 0.1 Å, and hollows of different stacking aren't told apart. Wavenumbers are with the slab held still, so by the reduced mass the stretch of a bond to one of its atoms is too low, by up to about half where that atom is much the lighter.", "search": "The learned potential PET-MAD relaxed 40 starts, which were made by docking it at random sites. It then tried 16 changes to the lowest. Another learned potential relaxed 48 more starts. DFT relaxed 3 of the proposed structures.", "known_errors": ["Against 9 binding energies of H, O and small molecules on Ru, Rh and Ir, derived from measurements, the mean absolute error was 0.33 eV (29% of the mean size) in rev-vdW-DF2, 0.49 (43%) in r²SCAN+rVV10, 0.33 (29%) in optB88-vdW and 0.29 (25%) in RPBE. In rev-vdW-DF2, all of them were too strong. RPBE's error is mostly that of NH₃ and two alkanes, which it binds too weakly or not at all. In rev-vdW-DF2, 7 differences between them of over 0.2 eV (0.61 on average) were 25% off, and 100% had the right sign. So rev-vdW-DF2 missed our pass mark (0.2 eV and 25%, with differences under 50% off and 85% right in sign). Trends between faces are barely tested. No measured case had a halogen, a precursor or a large ligand, or was on Mo or a compound.", "A random 75 early fragments were searched again, about three times as hard and from another seed. In rev-vdW-DF2 that found a state over 0.1 eV lower (3% of a mean formation energy) in 6 of them, by at most 0.8 eV. The larger ones among them had had about 50 to 65 starts on PET-MAD, where later ones have 112."], "first_starts_that_became_something_else_on_PET-MAD": {"2 I*": 28}, "outcome": "No minimum was found in which it stays whole. In rev-vdW-DF2 the lowest of its starts relaxed to 2 I*.", "run_times": ["a search for a fragment's poses with the learned potential PET-MAD (66 atoms): 97 s on 16 vCPUs (AMD EPYC).", "relaxations with a learned potential, and not DFT (66 atoms): 7 s on one shared H100.", "rev-vdW-DF2 relaxation of a slab, 4 runs (64 to 66 atoms): 78 to 1,056 s each on 16 vCPUs (AMD EPYC, Intel Xeon).", "rev-vdW-DF2 single point on a slab, with a search for lower electronic states, 2 runs (64 atoms): 122 to 322 s each on 16 vCPUs (AMD EPYC, Intel Xeon).", "r²SCAN+rVV10 single point on a slab, with a search for lower electronic states (64 atoms): 151 s on 16 vCPUs (AMD EPYC).", "optB88-vdW single point on a slab, with a search for lower electronic states (64 atoms): 45 s on 16 vCPUs (AMD EPYC).", "RPBE single point on a slab, with a search for lower electronic states (64 atoms): 29 s on 16 vCPUs (AMD EPYC)."]}